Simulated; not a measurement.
{"formula": "ScTiAs", "space_group": "P4/nmm", "property": "plasma frequency and Fermi velocity", "method": {"name": "r²SCAN", "program": "The DFT code and BoltzTraP2 26.3.1", "known_error": "In our tests on 28 metals, its plasma frequencies missed the measured ones by 13% in the median and were mostly too high, most of all in the magnets Fe and FeSn, at 1.7 and 2.6 times the measured."}, "notes": ["BoltzTraP2 interpolated the bands from 5338 irreducible k-points. The sums over the Fermi surface are at 300 K, without spin–orbit coupling, averaged over magnetic domains. The plasma frequency is Drude's, unscreened. All electrons are taken to have one mean free path λ, which isn't calculated. Correlations that make electrons heavier are left out.", "These are the figures of the magnetic order that is given, and can change much with that order."], "caution": "The crystal's structure or ground state is in some doubt; see the notes after the results.", "structure": {"origin_choice": 2, "cell": {"a": 3.831, "c": 7.293}, "sites": [["Sc", "2c", 0.25, 0.25, 0.3542], ["Ti", "2a", 0.75, 0.25, 0], ["As", "2c", 0.25, 0.25, 0.7381]], "relaxed_in": "r²SCAN", "starting_structure": "a calculated one from the Alexandria database"}, "values": {"plasma_frequency_eV": 2.43, "rms_fermi_velocity_1e5_m_per_s": 2.23, "resistivity_times_mean_free_path_1e-16_ohm_m2": 20.4, "lowest_plasma_frequency_eV": 1.69, "highest_plasma_frequency_eV": 2.73, "resistivity_times_mean_free_path_along_best_axis_1e-16_ohm_m2": 16.5, "resistivity_times_mean_free_path_along_worst_axis_1e-16_ohm_m2": 38.1}, "ground_state": {"method": "r²SCAN", "program": "dft", "energy_above_hull_meV_per_atom": 0, "magnetic_order": "antiferromagnetic", "kind_of_order_is_decided_in_this_method": false}, "notes_on_the_results": {"notes": ["The plasma frequency is 2.73 eV in the ab plane and 1.69 along c, with a root mean square of 2.43. On their own k-mesh, these sums have 0.81 states per eV and atom at the Fermi level.", "The resistivity times λ is 16.5 × 10⁻¹⁶ Ω m² in the ab plane and 38.1 along c, with a harmonic mean of 20.4.", "The remaining notes are on the crystal's structure and ground state.", "The magnetic order is undecided, since the lowest states are too close to rank with confidence. DFT often gives a metal weak moments that the real one lacks, so this one's may not be real."]}, "run_times": {"this_property": ["r²SCAN single point with band energies, 16 runs (12 atoms, 400 k-points, spin-polarised): from 32 s (bands at 104 k-points) to 81 s (bands at 889 k-points) on 16 vCPUs (AMD EPYC), summing to 16 min.", "BoltzTraP2, band interpolation and Boltzmann transport, 4 runs (12 atoms, 14 bands): from 4 s (104 irreducible k-points) to 18 s (1,925 irreducible k-points) on 4 vCPUs (Intel Xeon), summing to 32 s.", "BoltzTraP2, band interpolation and Boltzmann transport (12 atoms, 14 bands, 5,338 irreducible k-points): 81 s on 32 vCPUs (AMD EPYC).", "Together these used 5.1 vCPU-hours."]}}